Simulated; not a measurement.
{"formula": "C4H14Cl2N2", "space_group": "P2_1/c", "property": "electric field gradients and quadrupole couplings", "method": {"name": "r²SCAN+rVV10", "program": "dft", "known_error": "In our tests on 74 crystals, 83 quadrupole couplings of various elements lay typically 10% from the measured ones, and within 25% four times in five, though small ones can be far off."}, "notes": ["The gradients are for atoms at rest. Vzz is the tensor's principal value of largest size. A coupling is the size of eQVzz/h, for the isotope's tabulated quadrupole moment Q (Stone, IAEA, INDC(NDS)-0833, 2021). A site's number counts its element's sites in the structure's order.", "Our tests had no ²H, and no ¹⁴N in a molecule. Where water or a CH₃, NH₃ or NH₄ group turns, a measured coupling is an average, and can be far smaller.", "The remaining notes are on the crystal's structure and ground state.", "In a crystal of molecules, the gap in r²SCAN+rVV10 was typically 35 to 45% narrower than by G₀W₀ in our tests."], "values": {"sites": {"C1": {"Vzz_1e21_V_per_m2": 3.87, "asymmetry": 0.21}, "C2": {"Vzz_1e21_V_per_m2": -0.8, "asymmetry": 0.77}, "H1": {"Vzz_1e21_V_per_m2": 2.65, "asymmetry": 0.01, "isotope": "2H", "quadrupole_coupling_size_MHz": 0.183, "highest_NQR_line_MHz": 0.138}, "H2": {"Vzz_1e21_V_per_m2": 2.59, "asymmetry": 0.08, "isotope": "2H", "quadrupole_coupling_size_MHz": 0.179, "highest_NQR_line_MHz": 0.138}, "H3": {"Vzz_1e21_V_per_m2": 2.65, "asymmetry": 0.02, "isotope": "2H", "quadrupole_coupling_size_MHz": 0.183, "highest_NQR_line_MHz": 0.138}, "H4": {"Vzz_1e21_V_per_m2": 2.73, "asymmetry": 0.01, "isotope": "2H", "quadrupole_coupling_size_MHz": 0.189, "highest_NQR_line_MHz": 0.142}, "H5": {"Vzz_1e21_V_per_m2": 2.57, "asymmetry": 0.07, "isotope": "2H", "quadrupole_coupling_size_MHz": 0.178, "highest_NQR_line_MHz": 0.136}, "H6": {"Vzz_1e21_V_per_m2": 2.89, "asymmetry": 0.02, "isotope": "2H", "quadrupole_coupling_size_MHz": 0.2, "highest_NQR_line_MHz": 0.151}, "H7": {"Vzz_1e21_V_per_m2": 2.66, "asymmetry": 0.03, "isotope": "2H", "quadrupole_coupling_size_MHz": 0.184, "highest_NQR_line_MHz": 0.139}, "N": {"Vzz_1e21_V_per_m2": 1.66, "asymmetry": 0.22, "isotope": "14N", "quadrupole_coupling_size_MHz": 0.819, "highest_NQR_line_MHz": 0.659}, "Cl": {"Vzz_1e21_V_per_m2": -1.7, "asymmetry": 0.71, "Vzz_axis": "at 86° to the line to its nearest atom, an H", "isotope": "35Cl", "quadrupole_coupling_size_MHz": 3.37, "highest_NQR_line_MHz": 1.82}}}, "structure": {"cell": {"a": 4.473, "b": 8.287, "c": 10.645, "beta": 92.77}, "sites": [["C", "4e", 0.0796, 0.2063, 0.076], ["C", "4e", 0.1009, 0.562, 0.4709], ["H", "4e", -0.0077, 0.5691, 0.8437], ["H", "4e", 0.1954, 0.2366, 0.4996], ["H", "4e", 0.2162, 0.5081, 0.3927], ["H", "4e", 0.2277, 0.7157, 0.7961], ["H", "4e", 0.2429, 0.1723, 0.151], ["H", "4e", 0.2729, 0.6301, 0.9398], ["H", "4e", 0.2724, 0.6025, 0.5407], ["N", "4e", 0.1185, 0.669, 0.8715], ["Cl", "4e", 0.3757, 0.6033, 0.1564]], "relaxed_in": "r²SCAN+rVV10", "starting_structure": "a measured one from the Crystallography Open Database"}, "ground_state": {"method": "r²SCAN+rVV10", "program": "dft", "energy_above_hull_meV_per_atom": 64, "magnetic_order": "none"}, "notes_on_the_results": {"notes": ["By Löwdin's projections, Cl's p orbital along the axis of Vzz holds 1.93 electrons, and the two across it 1.89 each on average. These counts move charge from anions to cations, so they compare only between sites with like neighbours, and to about 0.03 electron. In our tests an imbalance of under 0.2 electron followed the gradient poorly."]}, "run_times": {"this_property": ["r²SCAN+rVV10 single point with electric field gradients (44 atoms, 108 k-points): 10 s on 16 vCPUs (AMD EPYC).", "r²SCAN+rVV10 single point (44 atoms, 108 k-points): 15 s on 16 vCPUs (AMD EPYC).", "Together these used 6.7 vCPU-minutes."]}}